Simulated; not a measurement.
{"material": "amorphous SiO₂/largely crystalline HfO₂ with an oxide layer of 75% Yb and 25% Sr", "family": "dipole layers between amorphous silica and largely crystalline hafnia", "design": {"dopant": "Yb", "codopant": "Sr", "share": 25}, "added_cations_1e14_per_cm2": {"Sr": 1.81, "Yb": 5.44}, "method": "Learned potentials made this structure. NEP89 quenched the two films, and PET-MAD relaxed them, and then, with every mass set to 25 u, melted the middle of the stack at 5000 K, held it at 3200 K for 4.5 ps, cooled it to 1400 K in 9 ps and then to 100 K, and relaxed it. r²SCAN in VASP at 420 eV (PAW, Γ point, dipole correction) then relaxed it for up to 12 steps, towards 0.12 eV/Å. Atoms tagged 0 stayed where the potentials put them, and those tagged 2 moved as one body. A threshold shift is the vacuum step of a blank, which is the same stack with a layer of HfO₂, less this stack's. The learned potential is poor for open 4f shells, so it melted Lu in place of Yb, and only the DFT relaxation tells the two apart. There Yb is trivalent, with its 4f electrons held in the core, so their levels are left out of the gap. Our DFT code has no PAW file of Eu, Gd or Yb with 4f in the core, so VASP calculated these cells. The undoped ones are our DFT code's.", "check_against_measurements": "This method missed its check: for six elements, differences between mean shifts were 0.32 V off, where 0.25 was allowed and predicting no change gives 0.44. That supports a large change's direction, and not its size. The other quantities are unchecked. Measured with Sr alone, in other stacks: the most negative of five caps of unknown dose (Kirsch et al., Applied Physics Letters, 2008), whose shifts were 0.25 to 0.6 V in size (Sivasubramani et al., VLSI Symposium 2007). No measured shift was compared for Yb.", "limits": "There is no silicon channel, gate metal or fixed charge, and the layer was put at the interface by hand. The potentials have no explicit long-range electrostatics. PET-MAD's energies favour large dipoles more than r²SCAN's do, so it probably exaggerates differences between layers. The slab's free faces can set its gap. The melt's height is fixed by an assumed volume for each oxide, which the added thickness mostly repeats.", "note": "This is one small glass. Its step scatters from glass to glass by 0.6 to 1.2 V, depending on the layer, so only the mean of many is a prediction. A state's shares are of its weight inside VASP's PAW spheres, and another division would give other shares.", "zero_of_the_shifts": "The blank only adds HfO₂ to HfO₂, which should shift nothing, yet its vacuum step lies 0.26 ± 0.05 V from that of the stack with no layer, for an unknown cause. So the zero of these shifts is unsure by about that much, and those from the blank were mostly more negative than the measured ones.", "threshold_shift_of_all_cells_V": {"mean": -0.468, "standard_error": 0.078, "cells": 127, "mean_from_the_stack_with_no_layer": -0.205}, "r2SCAN": {"vacuum_step_hafnia_less_silica_eV": -1.599, "slab_gap_eV": 3.251, "highest_filled_state_shares": {"O": 0.92, "Si": 0.0, "Hf": 0.05, "Yb": 0.03, "Sr": 0.0}, "lowest_empty_state_shares": {"O": 0.14, "Si": 0.0, "Hf": 0.86, "Yb": 0.0, "Sr": 0.0}, "threshold_shift_V": 0.182, "largest_force_left_eV_per_angstrom": 0.145, "dopants": {"Sr": {"effective_coordination_number": 5.85, "oxygen_bond_angstrom": 2.579, "share_of_its_oxygens_on_Si": 0.64, "share_of_its_oxygens_on_Hf": 0.36}, "Yb": {"effective_coordination_number": 5.54, "oxygen_bond_angstrom": 2.23, "share_of_its_oxygens_on_Si": 0.35, "share_of_its_oxygens_on_Hf": 0.69}}, "Si_O_Si_bridges": 42, "oxygens_on_one_Si": 12, "O_O_bonds": 0}, "structure_from_the_learned_potentials": {"cell_angstrom": [10.5, 10.5, 29.0], "elements": "O O O O O O Si O O O O O Si Si O O Si O O Si O O Si Si O O O Si O Si Si O O O O O Si O O O Si O O Si Si Si O Si Si Si Si Si O O Si Si O O O O O Si O O Si O O O O O O O Hf O Hf Hf O Hf Hf Hf O Hf O O O O O O O Hf Hf O Hf Hf O O O O Hf O O O Hf O O O O Hf O O O O O Hf O O O Hf Hf Hf O Hf O O O Hf Hf O O O O O O O O O O Hf Hf O O O Hf O Yb O O Yb O Sr O Yb O O O O Sr O Yb O Yb Yb O", "tags": "1101110100001111010000111111010101100110101000101111100111111001100000012111212122221221212121112122112121121112211121111222212211221222212111221111111111111111111", "positions_angstrom": [[7.378, 4.567, 10.77], [1.524, 1.472, 15.066], [5.738, 10.232, 6.225], [10.339, 1.866, 17.93], [1.818, 4.639, 12.718], [3.982, 1.064, 10.995], [6.43, 6.566, 7.454], [5.324, 8.761, 12.972], [1.25, 0.537, 7.339], [0.655, 1.933, 5.218], [3.642, 8.702, 6.664], [6.142, 5.999, 8.975], [5.177, 3.597, 14.108], [3.767, 8.419, 10.182], [10.055, 1.307, 9.024], [6.058, 0.753, 12.8], [0.728, 7.141, 7.855], [2.185, 1.771, 9.452], [9.621, 7.134, 5.308], [8.644, 1.46, 8.193], [10.139, 5.967, 7.612], [3.02, 0.403, 5.546], [3.684, 8.57, 13.006], [9.161, 1.782, 12.785], [8.047, 5.764, 16.16], [8.306, 2.235, 11.511], [8.569, 6.776, 9.883], [0.218, 4.639, 12.719], [0.461, 9.756, 5.113], [6.222, 8.582, 11.614], [0.999, 1.764, 8.375], [3.297, 7.806, 11.601], [2.16, 6.698, 7.202], [0.678, 7.227, 9.516], [6.005, 2.286, 10.444], [4.944, 6.432, 6.739], [1.363, 0.512, 5.722], [7.912, 2.701, 8.918], [7.627, 9.361, 11.486], [7.773, 0.113, 7.967], [3.335, 0.602, 9.556], [8.379, 9.39, 5.796], [6.475, 6.975, 11.433], [7.14, 9.61, 6.853], [4.124, 10.233, 6.603], [3.674, 7.267, 7.374], [4.828, 3.017, 12.602], [10.28, 2.947, 6.203], [10.009, 6.931, 10.648], [6.463, 5.631, 15.635], [8.969, 9.305, 12.427], [7.436, 3.003, 10.414], [10.177, 5.508, 11.442], [0.056, 8.493, 7.259], [9.87, 8.713, 5.806], [5.32, 1.676, 11.761], [8.393, 9.085, 13.922], [9.928, 8.17, 11.722], [3.781, 4.334, 14.512], [5.769, 7.078, 15.56], [9.784, 0.27, 12.454], [9.252, 5.818, 6.256], [8.962, 2.128, 6.741], [5.255, 9.076, 10.393], [7.149, 6.08, 10.264], [9.746, 4.379, 5.612], [3.961, 7.389, 8.969], [6.796, 8.162, 7.517], [7.65, 5.815, 6.661], [4.055, 0.388, 8.097], [0.745, 3.134, 7.518], [2.733, 9.624, 9.829], [5.193, 6.656, 22.357], [7.318, 4.383, 18.826], [5.025, 0.355, 18.272], [5.363, 5.488, 18.657], [5.192, 2.772, 23.83], [6.972, 8.139, 19.817], [3.442, 4.068, 23.46], [4.06, 8.037, 16.204], [1.693, 2.772, 23.833], [6.944, 9.319, 23.458], [10.443, 0.289, 22.072], [6.943, 2.818, 21.876], [7.972, 10.02, 16.479], [5.195, 8.024, 23.828], [5.192, 10.464, 23.882], [10.302, 5.202, 14.169], [3.441, 2.817, 21.875], [8.603, 5.794, 18.131], [3.443, 9.318, 23.458], [2.827, 9.932, 13.255], [6.94, 4.068, 23.46], [0.091, 2.908, 19.695], [5.47, 9.398, 19.636], [10.077, 7.246, 17.854], [3.443, 0.29, 22.068], [5.573, 4.769, 16.74], [8.691, 6.654, 22.358], [10.446, 8.068, 21.872], [3.186, 9.902, 18.852], [8.735, 1.929, 20.187], [10.443, 9.316, 23.459], [1.704, 1.678, 20.131], [3.444, 5.541, 22.071], [3.523, 4.589, 18.287], [5.1, 1.554, 20.192], [1.692, 6.654, 22.356], [2.665, 9.61, 16.258], [5.224, 9.909, 16.539], [10.463, 10.089, 16.445], [8.693, 8.023, 23.829], [8.692, 10.465, 23.887], [6.833, 2.68, 19.766], [4.228, 7.264, 18.126], [5.342, 2.322, 15.134], [10.444, 2.816, 21.878], [1.434, 9.929, 14.82], [10.339, 8.195, 19.668], [3.36, 3.061, 19.762], [0.289, 9.942, 19.005], [5.194, 1.405, 22.357], [3.444, 8.067, 21.873], [1.692, 5.214, 23.883], [5.192, 5.214, 23.885], [8.973, 0.275, 17.983], [1.693, 1.404, 22.36], [8.694, 2.773, 23.833], [6.885, 6.942, 18.262], [5.179, 4.031, 20.047], [8.689, 5.214, 23.886], [6.941, 5.54, 22.07], [1.717, 7.293, 19.924], [6.946, 8.069, 21.872], [1.692, 8.022, 23.827], [6.945, 0.292, 22.07], [1.694, 10.463, 23.885], [3.628, 8.237, 19.746], [10.442, 4.068, 23.462], [3.379, 7.591, 14.247], [5.226, 6.852, 20.322], [1.665, 4.202, 19.885], [8.695, 1.405, 22.361], [10.44, 5.54, 22.072], [3.61, 3.471, 16.426], [1.65, 4.344, 16.299], [6.395, 4.688, 14.274], [1.887, 5.936, 14.634], [10.36, 2.955, 12.769], [10.163, 3.134, 15.657], [6.928, 1.306, 18.247], [1.583, 5.612, 18.047], [10.089, 4.493, 18.412], [2.448, 6.828, 16.503], [8.734, 6.829, 20.184], [8.452, 9.368, 19.384], [2.368, 2.275, 12.875], [8.442, 1.743, 14.224], [6.71, 0.449, 14.847], [3.563, 1.884, 17.964], [9.29, 8.359, 15.721], [1.664, 0.458, 17.738], [0.547, 8.123, 14.621]]}, "structure_after_r2SCAN": {"cell_angstrom": [10.5, 10.5, 29.0], "elements": "O O O O O O Si O O O O O Si Si O O Si O O Si O O Si Si O O O Si O Si Si O O O O O Si O O O Si O O Si Si Si O Si Si Si Si Si O O Si Si O O O O O Si O O Si O O O O O O O Hf O Hf Hf O Hf Hf Hf O Hf O O O O O O O Hf Hf O Hf Hf O O O O Hf O O O Hf O O O O Hf O O O O O Hf O O O Hf Hf Hf O Hf O O O Hf Hf O O O O O O O O O O Hf Hf O O O Hf O Yb O O Yb O Sr O Yb O O O O Sr O Yb O Yb Yb O", "tags": "1101110100001111010000111111010101100110101000101111100111111001100000012111212122221221212121112122112121121112211121111222212211221222212111221111111111111111111", "positions_angstrom": [[7.271, 4.504, 10.791], [1.451, 1.25, 14.854], [5.738, 10.232, 6.225], [10.545, 1.562, 17.897], [1.94, 4.397, 12.609], [3.992, 0.972, 10.973], [6.43, 6.566, 7.454], [5.386, 8.659, 12.987], [1.25, 0.537, 7.339], [0.655, 1.933, 5.218], [3.642, 8.702, 6.664], [6.142, 5.999, 8.975], [5.312, 3.41, 14.031], [3.764, 8.393, 10.191], [10.058, 1.298, 9.019], [6.125, 0.607, 12.711], [0.728, 7.141, 7.855], [2.178, 1.74, 9.465], [9.621, 7.134, 5.308], [8.644, 1.46, 8.193], [10.139, 5.967, 7.612], [3.02, 0.403, 5.546], [3.751, 8.436, 13.01], [9.171, 1.716, 12.75], [8.203, 5.541, 16.084], [8.277, 2.227, 11.529], [8.604, 6.63, 9.894], [0.341, 4.521, 12.698], [0.461, 9.756, 5.113], [6.251, 8.546, 11.594], [0.999, 1.764, 8.375], [3.328, 7.727, 11.593], [2.16, 6.698, 7.202], [0.692, 7.186, 9.511], [6.031, 2.144, 10.364], [4.944, 6.432, 6.739], [1.363, 0.512, 5.722], [7.948, 2.722, 8.918], [7.658, 9.302, 11.394], [7.773, 0.113, 7.967], [3.32, 0.557, 9.54], [8.379, 9.39, 5.796], [6.49, 6.941, 11.416], [7.14, 9.61, 6.853], [4.124, 10.233, 6.603], [3.674, 7.267, 7.374], [4.894, 2.873, 12.544], [10.28, 2.947, 6.203], [10.041, 6.848, 10.648], [6.62, 5.403, 15.564], [8.988, 9.256, 12.35], [7.413, 2.957, 10.405], [10.273, 5.453, 11.477], [0.056, 8.493, 7.259], [9.87, 8.713, 5.806], [5.369, 1.539, 11.696], [8.353, 9.038, 13.836], [9.935, 8.112, 11.676], [3.957, 4.183, 14.508], [5.873, 6.826, 15.498], [9.774, 0.222, 12.346], [9.252, 5.818, 6.256], [8.962, 2.128, 6.741], [5.246, 9.058, 10.41], [7.144, 6.02, 10.267], [9.746, 4.379, 5.612], [3.961, 7.389, 8.969], [6.796, 8.162, 7.517], [7.65, 5.815, 6.661], [4.055, 0.388, 8.097], [0.745, 3.134, 7.518], [2.713, 9.58, 9.815], [5.404, 6.354, 22.264], [7.51, 4.108, 18.759], [5.225, 0.057, 18.237], [5.568, 5.194, 18.597], [5.404, 2.47, 23.737], [7.184, 7.826, 19.733], [3.654, 3.766, 23.367], [4.172, 7.804, 16.168], [1.904, 2.471, 23.739], [7.155, 9.018, 23.364], [10.654, -0.012, 21.978], [7.154, 2.517, 21.782], [8.12, 9.838, 16.381], [5.407, 7.723, 23.735], [5.404, 10.163, 23.789], [10.566, 5.071, 14.192], [3.652, 2.516, 21.782], [8.797, 5.511, 18.044], [3.654, 9.017, 23.364], [2.926, 9.806, 13.274], [7.152, 3.767, 23.367], [0.279, 2.617, 19.619], [5.692, 9.074, 19.54], [10.307, 6.901, 17.819], [3.654, -0.011, 21.975], [5.774, 4.505, 16.678], [8.902, 6.353, 22.265], [10.658, 7.767, 21.778], [3.404, 9.606, 18.856], [8.932, 1.633, 20.119], [10.654, 9.014, 23.366], [1.908, 1.382, 20.041], [3.655, 5.239, 21.978], [3.733, 4.312, 18.245], [5.314, 1.255, 20.132], [1.904, 6.353, 22.262], [2.794, 9.387, 16.26], [5.364, 9.638, 16.503], [10.614, 9.794, 16.514], [8.905, 7.722, 23.736], [8.904, 10.164, 23.794], [7.036, 2.398, 19.687], [4.407, 6.968, 18.048], [5.445, 2.129, 15.055], [10.655, 2.514, 21.785], [1.541, 9.768, 14.829], [10.548, 7.866, 19.591], [3.561, 2.776, 19.693], [0.492, 9.642, 19.07], [5.405, 1.104, 22.264], [3.655, 7.766, 21.78], [1.904, 4.912, 23.79], [5.404, 4.913, 23.791], [9.17, -0.018, 17.905], [1.904, 1.103, 22.266], [8.906, 2.472, 23.74], [7.076, 6.637, 18.19], [5.385, 3.719, 19.972], [8.9, 4.912, 23.793], [7.153, 5.239, 21.977], [1.931, 6.967, 19.868], [7.158, 7.767, 21.779], [1.904, 7.721, 23.734], [7.157, -0.009, 21.977], [1.905, 10.162, 23.792], [3.84, 7.919, 19.672], [10.653, 3.767, 23.369], [3.453, 7.414, 14.219], [5.435, 6.541, 20.242], [1.859, 3.889, 19.8], [8.906, 1.104, 22.268], [10.652, 5.239, 21.979], [3.864, 3.193, 16.404], [1.894, 4.016, 16.259], [6.553, 4.474, 14.192], [2.211, 5.536, 14.582], [10.373, 2.872, 12.743], [10.309, 2.912, 15.63], [7.101, 1.032, 18.192], [1.753, 5.312, 17.975], [10.259, 4.182, 18.331], [2.574, 6.571, 16.434], [8.928, 6.52, 20.113], [8.651, 9.008, 19.209], [2.348, 2.0, 12.71], [8.481, 1.613, 14.202], [6.834, 0.208, 14.741], [3.767, 1.592, 17.921], [9.345, 8.183, 15.571], [1.849, 0.138, 17.834], [0.481, 8.188, 14.37]]}, "run_times": ["melt and quench of 2 cells with the learned potential PET-MAD, 64 runs (163 atoms): 2,283 to 5,986 s each on 4 vCPUs (AMD EPYC, Intel Xeon).", "r²SCAN relaxation in VASP, 127 runs (163 atoms): 1,312 to 5,011 s each on 16 vCPUs (AMD EPYC, Intel Xeon).", "HSE06 single point in VASP, 4 runs (163 atoms): 970 to 1,998 s each on 16 vCPUs (AMD EPYC)."]}